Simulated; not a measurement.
{"formula": "Na2Cu3Ge4O12", "space_group": "P-1", "property": "relaxed structure and formation energy", "method": {"name": "r²SCAN", "program": "dft", "known_error": "On oxides and halides in our tests, it missed measured formation enthalpies by 0.07 eV per atom and volumes by 1% on average. Its competing phases and elements may have used any of our builds. Put on one zero, their energies agreed within 0.13 meV per atom in nine of ten, but about one magnetic run in fifty ended in another state."}, "notes": ["A learned potential took the relaxation's first steps, and DFT finished it. No distortion of lower symmetry was looked for, except any that an order of spins or orbitals brings, so the crystal may be unstable against one.", "The hull is built from a list of measured and predicted phases of these elements, in the same method. Most of those were relaxed by a learned potential and then loosely by DFT, which in a few left the potential's cell as it was.", "In our tests the cohesive energies of 22 transition metals missed by 0.4 eV per atom on average, and a compound carries its elements' errors in proportion.", "A label such as Cu1 counts that element's sites, in the structure's order.", "The formation energy is relative to bcc Na, fcc Cu, diamond Ge and O₂ molecules.", "Our list of phases has no other structure of this formula, so none was compared.", "r²SCAN can choose the wrong magnetic order, or give one to a crystal that really has none."], "caution": "Some of these results are doubtful; see the notes after them.", "values": {"formation_energy_eV_per_atom": -1.543, "energy_above_hull_meV_per_atom": 32, "cohesive_energy_eV_per_atom": 4.56, "band_gap_eV": 1.5, "gap_is_direct": false, "least_direct_gap_eV": 1.62, "density_g_per_cm3": 4.65, "volume_Å3_per_atom": 12.24, "magnetic_order": "ferrimagnetic", "kind_of_order_is_decided_in_this_method": false, "net_moment_μB_per_formula_unit": 1.0, "dimensions_of_bonding": 3, "is_polar": false, "nearest_neighbours_Å": {"Ge–O": 1.72, "Cu–O": 1.92, "Na–O": 2.29}, "neighbours": {"Na": "7 O at 2.29 to 2.86 Å [1 more O at 3.41 Å]", "Cu1": "6 O (2 at 1.92, 2 at 1.97 and 2 at 2.76 Å) [CuO₄ square, angles 79 to 101°]", "Cu2": "5 O (4 at 1.92 to 1.97 and 1 at 2.64 Å) [CuO₄ square, angles 78 to 100°]", "Ge1 and Ge2": "4 O at 1.72 to 1.79 Å [GeO₄ tetrahedron, angles 98 to 123°]", "O1": "2 Ge at 1.77 and 1.79 Å (134° apart) and 2 Na at 2.30 and 2.58 Å", "O2": "1 Ge at 1.76 Å, 2 Cu at 1.92 and 1.97 Å and 1 Na at 2.29 Å", "O3": "1 Ge at 1.75 Å and 3 Cu (1 at 1.96, 1 at 1.97 and 1 at 2.64 Å)", "O4": "1 Ge at 1.72 Å, 2 Cu at 1.92 and 2.76 Å and 1 Na at 2.86 Å", "O5": "1 Ge at 1.73 Å, 1 Cu at 1.93 Å (Ge–O–Cu 135°) and 2 Na at 2.32 and 2.78 Å", "O6": "2 Ge at 1.75 and 1.79 Å (133° apart) and 1 Na at 2.39 Å"}, "shortest_distances_of_other_pairs_Å": {"Cu–Cu": 3.02, "Na–Ge": 3.05, "Cu–Ge": 3.13, "Na–Cu": 3.18, "Ge–Ge": 3.25, "Na–Na": 3.62}, "lowest_mixture_of_other_formulas": [{"formula": "Na4Ge9O20", "space_group": "I4_1/a", "share_of_atoms": 0.673, "formation_energy_eV_per_atom": -1.894, "structure_is_from": "the Materials Project"}, {"formula": "CuO", "space_group": "C2/c", "share_of_atoms": 0.286, "formation_energy_eV_per_atom": -0.771, "structure_is_from": "the Materials Project"}, {"formula": "Na2GeO3", "space_group": "Cmc2_1", "share_of_atoms": 0.041, "formation_energy_eV_per_atom": -1.948, "structure_is_from": "the Materials Project"}], "energy_above_that_mixture_meV_per_atom": 32}, "measured": ["Measured at 298 K: a = 5.480 Å, b = 6.188 Å, c = 7.698 Å, α = 87.53°, β = 77.64° and γ = 86.72° (Mo et al., Inorganic Chemistry, 2006; COD 4332364). The relaxed volume is 1.0% larger. In the measured cell, the relaxed fractional coordinates put every atom within 0.05 Å of its measured place.", "Measured: volume 12.12 Å³/atom (298 K, diffraction)."], "structure": {"cell": {"a": 5.49, "b": 6.261, "c": 7.665, "alpha": 87.75, "beta": 77.62, "gamma": 87.68}, "sites": [["Na", "2i", 0.0892, 0.2467, 0.5949], ["Cu", "1a", 0, 0, 0], ["Cu", "2i", 0.4934, 0.8386, 0.1785], ["Ge", "2i", 0.2447, 0.3964, 0.1823], ["Ge", "2i", 0.3072, 0.7804, 0.6275], ["O", "2i", 0.0632, 0.5964, 0.6802], ["O", "2i", 0.2344, 0.9927, 0.7749], ["O", "2i", 0.2678, 0.171, 0.0517], ["O", "2i", 0.2789, 0.6528, 0.0922], ["O", "2i", 0.298, 0.8826, 0.4159], ["O", "2i", 0.4163, 0.3619, 0.3559]], "relaxed_in": "r²SCAN", "before_relaxation": {"source": "a measured one from the Crystallography Open Database", "space_group": "P-1", "cell": {"a": 5.48, "b": 6.188, "c": 7.698, "alpha": 87.53, "beta": 77.64, "gamma": 86.72}, "sites": [["Na", "2i", 0.0918, 0.2453, 0.5904], ["Cu", "1a", 0, 0, 0], ["Cu", "2i", 0.491, 0.8427, 0.1775], ["Ge", "2i", 0.2422, 0.3984, 0.1814], ["Ge", "2i", 0.3072, 0.7786, 0.6287], ["O", "2i", 0.0656, 0.593, 0.6812], ["O", "2i", 0.234, 0.9913, 0.7759], ["O", "2i", 0.268, 0.1684, 0.0544], ["O", "2i", 0.2749, 0.6568, 0.0919], ["O", "2i", 0.3004, 0.8798, 0.418], ["O", "2i", 0.4163, 0.367, 0.3513]]}}, "notes_on_the_results": {"notes": ["Through its 7 O, Na shares edges with 2 Na, 2 Cu and 4 Ge, and corners with 2 Cu and 2 Ge. Through its 6 O, Cu1 shares edges with 2 Na and 4 Cu, and corners with 6 Ge. Through its 5 O, Cu2 shares edges with 1 Na and 3 Cu, and corners with 2 Na and 5 Ge. Through its 4 O, Ge1 shares edges with 2 Na, and corners with 5 Cu and 2 Ge (Ge–O–Ge 133 to 134°). Through its 4 O, Ge2 shares edges with 2 Na, and corners with 2 Na, 3 Cu and 2 Ge (Ge–O–Ge 133 to 134°).", "The magnetic order is undecided, since the lowest states are too close to rank with confidence.", "The gap depends on the order: in r²SCAN and on the same k-points, another state, with opposed spins and no net moment, has a gap that is 0.14 eV wider.", "The band gap runs from the top of the valence bands at the zone-boundary point k = (0.5, 0.5, 0.5) in the majority spin to the bottom of the conduction bands at the zone-boundary point k = (0.5, 0.5, 0.5) in the other. The least direct gap within one spin lies at Γ. Here k is in the reciprocal axes of the conventional cell.", "Without a U, the gap in r²SCAN of a compound with moments on an open d shell can be several times too narrow."]}, "run_times": {"relaxation_and_ground_state": ["The learned potential PET-MAD, first guess at the structure, which DFT may not use (21 atoms): 19 s on 4 vCPUs (AMD EPYC).", "r²SCAN single point, 23 runs (spin-polarised): from 9 s (21 atoms, 40 k-points, light settings) to 53 s (42 atoms, 80 k-points) on 16 vCPUs (AMD EPYC), summing to 6.7 min.", "r²SCAN single point (21 atoms, 40 k-points, light settings): 15 s on 4 vCPUs (AMD EPYC).", "r²SCAN relaxation, 3 runs (spin-polarised): from 23 s (21 atoms, 40 k-points, 5 steps) to 47 s (42 atoms, 24 k-points, 6 steps) on 16 vCPUs (AMD EPYC), summing to 98 s.", "r²SCAN single point with band energies, 2 runs (21 atoms, 160 k-points, spin-polarised): 35 s (bands at 46 k-points) and 47 s (bands at 156 k-points) on 16 vCPUs (AMD EPYC).", "Together these used 2.6 vCPU-hours."]}}